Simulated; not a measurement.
{"material": "HfN on GaN(0001)", "family": "contacts to nitride semiconductors", "design": {"semiconductor": "GaN", "face": "(0001)", "contact": "HfN"}, "name": "HfN on GaN(0001)", "semiconductor": "GaN", "semiconductor_face": "(0001)", "contact": "HfN", "contact_structure": "rock salt", "contact_space_group": "Fm-3m", "spin": "none, so any magnetic order is left out", "terminating_element": null, "segregated_element": null, "method": "Periodic cells of alternating semiconductor and contact, each with two interfaces and its own orientation of the contact, which takes the strain. The learned potential PET-MAD chose each cell's endings and arrangement. Our DFT code then relaxed all but the semiconductor's middle in r²SCAN (PAW, 480 eV). A barrier joins r²SCAN's Fermi level to the bulk's HSE06 band edges through the electrostatic potential in that middle, with spin–orbit coupling in the valence edge. It is the named face's, and the interface energy is the mean of that face's and the opposite one's. The interface energy is against the bulk semiconductor and the strained contact, whose strain energy is the learned potential's, at the chemical potentials given, which are in the middle of any range that is left free, and against the pure element for any added atoms. That with no reservoir has each cell at the potentials that favour it least, of those that the two crystals allow. A relaxation has settled once its forces are under 0.12 eV/Å and the next step promises under 0.03 eV, or once they are under 0.35 eV/Å and two steps have gained under 0.03 eV.", "check_against_measurements": {"summary": "This method failed its comparison with measurements on such contacts. Against published electron barriers of 13 contacts on GaN and AlN, it was 1.16 eV off (root mean square), though studies of n-type and p-type layers differ by more than that among themselves. Within one study, the difference between two contacts was 1.00 eV off, which is worse than the 0.42 eV of predicting none. AlGaN₂, BN, most compounds and interface energies are unchecked. That comparison came before the search was made to favour stoichiometric faces, and a rerun of most of its cases was still worse than predicting none. The calculated gaps of GaN and AlN are 3.15 and 5.61 eV, against a measured 3.43 (Liu et al., MRS Proceedings) and 6.02 (Physical Review B 82, 075208, 2010). So these values are this method's, and aren't known to be a real contact's.", "properties": {}}, "notes": ["with one cell, the barrier is that of the arrangement found, and another search could give a different one", "on this polar face the barrier is rough, as the potential's slope in the semiconductor's middle is followed in a straight line to the face", "every interface is clean and at 0 K; the search lets the outer 3 to 4 Å of each crystal mix, which for a reactive metal can take up most or all of the contact, as that may be only 11 Å thick", "the search is short and can miss the lowest arrangement, and the barriers have no image lowering or band bending", "the k-mesh is shifted to leave out the zone's centre, so states at a band's very edge aren't sampled; a negative barrier means that the Fermi level lies in the band, and its size is rough", "VASP supplied the band edges' small steps from the k-mesh to the true extrema, and the spin–orbit shift", "the search could add or remove outer atoms, so the element that meets the contact needn't be the one that usually ends this face"], "electron_barrier_eV": 0.65, "hole_barrier_eV": 2.5, "hse06_band_gap_eV": 3.15, "interface_energy_J_per_m2": 0.03, "interface_energy_with_no_reservoir_J_per_m2": 0.42, "values_are": "means over the cells", "cells_without_a_result": 0, "barrier_standard_error_eV": 0.27, "barrier_standard_error_is": "from the 0.27 eV by which such a contact's cells usually scatter", "chemical_potentials_against_the_elements_eV": {"Ga": -0.65, "N": -0.65, "Hf": -3.11}, "cells": [{"contact_face": "(111)", "contact_strains_percent": [-0.4, -0.4], "area_angstrom2": 26.4, "formula": "Ga27Hf13N42", "electron_barrier_eV": 0.65, "hole_barrier_eV": 2.5, "interface_energy_J_per_m2": 0.03, "rough_electron_barrier_at_the_opposite_face_eV": 1.04, "k_mesh": [6, 6, 1], "largest_force_eV_per_angstrom": 0.108, "relaxation_settled": true, "thickest_mixed_layer_angstrom": 0.0, "contact_atoms": 28, "contact_atoms_over_3.6_angstrom_from_the_semiconductors": 18, "structure_from_the_learned_potential": {"lattice_angstrom": [[0.0, 5.523, 0.0], [-4.783, -2.761, 0.0], [-1.598, 0.918, 36.352]], "species": ["Hf", "Hf", "Hf", "N", "N", "N", "Hf", "N", "N", "N", "Ga", "Ga", "Ga", "N", "N", "N", "Ga", "Ga", "Ga", "N", "N", "N", "Ga", "Ga", "Ga", "N", "N", "N", "Ga", "Ga", "Ga", "N", "N", "N", "Ga", "Ga", "Ga", "N", "N", "N", "Ga", "Ga", "Ga", "N", "N", "N", "Ga", "Ga", "Ga", "N", "N", "N", "Ga", "Ga", "Ga", "N", "N", "N", "Ga", "Ga", "Ga", "N", "N", "N", "Hf", "Hf", "Hf", "N", "N", "N", "Hf", "Hf", "Hf", "N", "N", "N", "Hf", "Hf", "Hf", "N", "N", "N"], "cartesian_positions_angstrom": [[-1.594, 2.83, -14.587], [-4.725, 2.73, -14.586], [-3.248, -0.032, -14.584], [-0.104, 1.781, -13.586], [-1.593, -0.798, -13.587], [-3.082, 1.782, -13.586], [-1.593, 0.922, -12.041], [-1.59, 2.656, -10.731], [-0.089, 0.054, -10.731], [-3.092, 0.054, -10.732], [-1.591, 4.481, -10.035], [-4.673, -0.859, -10.036], [-3.29, 1.903, -10.034], [-3.204, 1.852, -8.101], [-4.761, -0.91, -8.102], [-1.591, 4.582, -8.101], [-0.007, 0.006, -7.454], [-1.591, 2.75, -7.454], [-3.175, 0.006, -7.454], [-3.184, 0.002, -5.512], [-0.002, 0.002, -5.512], [-1.593, 2.758, -5.512], [0.003, 1.842, -4.866], [-1.593, -0.922, -4.866], [-3.188, 1.842, -4.866], [0.0, 1.841, -2.917], [-1.594, -0.92, -2.917], [-3.188, 1.841, -2.917], [-3.188, 0.0, -2.277], [0.0, 0.0, -2.277], [-1.594, 2.761, -2.277], [-3.188, 0.0, -0.32], [0.0, 0.0, -0.32], [-1.594, 2.761, -0.32], [0.0, 1.841, 0.32], [-1.594, -0.92, 0.32], [-3.188, 1.841, 0.32], [0.0, 1.841, 2.277], [-1.594, -0.92, 2.277], [-3.188, 1.841, 2.277], [-3.188, 0.0, 2.917], [0.0, 0.0, 2.917], [-1.594, 2.761, 2.917], [-3.19, -0.001, 4.876], [-0.001, -0.001, 4.876], [-1.596, 2.761, 4.876], [-0.001, 1.841, 5.502], [-1.595, -0.92, 5.502], [-3.189, 1.841, 5.502], [-3.191, 1.84, 7.467], [-1.597, -0.921, 7.467], [-0.002, 1.84, 7.467], [-0.002, -0.0, 8.083], [-3.191, 0.0, 8.083], [-1.597, 2.761, 8.083], [-0.004, 5.522, 10.056], [-3.192, -0.001, 10.056], [-1.598, 2.76, 10.056], [-3.192, 1.84, 10.662], [-1.597, -0.921, 10.662], [-0.003, 1.841, 10.662], [-3.19, 1.839, 12.635], [-1.596, 4.601, 12.635], [-0.002, 1.839, 12.635], [-0.001, 3.681, 13.659], [-1.596, 0.92, 13.659], [-3.19, -1.841, 13.659], [-1.596, 2.759, 15.061], [-4.786, 2.759, 15.061], [-3.191, -0.004, 15.061], [-4.787, -0.922, 16.423], [-1.599, 4.6, 16.423], [-3.193, 1.839, 16.422], [-3.191, 3.678, 17.704], [-4.784, 0.918, 17.704], [-1.598, 0.918, 17.704], [-1.603, 2.755, 18.976], [-3.193, 0.003, 18.976], [-4.782, 2.755, 18.977], [-4.785, -0.922, 20.34], [-1.596, 4.6, 20.34], [-3.19, 1.839, 20.305]]}, "structure_relaxed_in_r2scan": {"lattice_angstrom": [[0.0, 5.523, 0.0], [-4.783, -2.761, 0.0], [-1.601, 0.922, 36.313]], "species": ["Hf", "Hf", "Hf", "N", "N", "N", "Hf", "N", "N", "N", "Ga", "Ga", "Ga", "N", "N", "N", "Ga", "Ga", "Ga", "N", "N", "N", "Ga", "Ga", "Ga", "N", "N", "N", "Ga", "Ga", "Ga", "N", "N", "N", "Ga", "Ga", "Ga", "N", "N", "N", "Ga", "Ga", "Ga", "N", "N", "N", "Ga", "Ga", "Ga", "N", "N", "N", "Ga", "Ga", "Ga", "N", "N", "N", "Ga", "Ga", "Ga", "N", "N", "N", "Hf", "Hf", "Hf", "N", "N", "N", "Hf", "Hf", "Hf", "N", "N", "N", "Hf", "Hf", "Hf", "N", "N", "N"], "cartesian_positions_angstrom": [[-1.594, 2.824, -14.597], [-4.725, 2.728, -14.596], [-3.243, -0.032, -14.596], [-0.11, 1.778, -13.576], [-1.595, -0.794, -13.576], [-3.079, 1.777, -13.574], [-1.593, 0.92, -12.085], [-1.595, 2.662, -10.721], [-0.086, 0.05, -10.721], [-3.102, 0.05, -10.721], [-1.594, 4.488, -10.049], [-4.684, -0.863, -10.049], [-3.287, 1.898, -10.049], [-3.205, 1.85, -8.092], [-4.767, -0.911, -8.092], [-1.594, 4.584, -8.093], [-0.009, 0.005, -7.462], [-1.595, 2.751, -7.462], [-3.18, 0.005, -7.462], [-3.186, 0.002, -5.506], [-0.003, 0.002, -5.506], [-1.594, 2.758, -5.506], [0.001, 1.842, -4.871], [-1.594, -0.922, -4.871], [-3.19, 1.842, -4.871], [0.0, 1.841, -2.917], [-1.594, -0.92, -2.917], [-3.188, 1.841, -2.917], [-3.188, 0.0, -2.277], [0.0, 0.0, -2.277], [-1.594, 2.761, -2.277], [-3.188, 0.0, -0.32], [0.0, 0.0, -0.32], [-1.594, 2.761, -0.32], [0.0, 1.841, 0.32], [-1.594, -0.92, 0.32], [-3.188, 1.841, 0.32], [0.0, 1.841, 2.277], [-1.594, -0.92, 2.277], [-3.188, 1.841, 2.277], [-3.188, 0.0, 2.917], [0.0, 0.0, 2.917], [-1.594, 2.761, 2.917], [-3.188, -0.001, 4.874], [0.001, -0.0, 4.874], [-1.594, 2.761, 4.874], [0.001, 1.84, 5.504], [-1.594, -0.921, 5.504], [-3.188, 1.84, 5.504], [-3.187, 1.839, 7.461], [-1.593, -0.922, 7.461], [0.002, 1.84, 7.461], [0.002, -0.002, 8.095], [-3.187, -0.001, 8.095], [-1.593, 2.76, 8.095], [0.002, 5.52, 10.05], [-3.187, -0.001, 10.05], [-1.592, 2.76, 10.05], [-3.186, 1.839, 10.683], [-1.592, -0.922, 10.682], [0.002, 1.839, 10.682], [-3.191, 1.841, 12.628], [-1.597, 4.602, 12.626], [-0.003, 1.842, 12.626], [-0.006, 3.684, 13.674], [-1.598, 0.922, 13.677], [-3.194, -1.838, 13.674], [-1.599, 2.762, 15.044], [-4.788, 2.762, 15.042], [-3.193, 0.0, 15.044], [-4.782, -0.922, 16.393], [-1.595, 4.599, 16.393], [-3.196, 1.843, 16.398], [-3.192, 3.682, 17.686], [-4.787, 0.92, 17.686], [-1.601, 0.922, 17.682], [-1.607, 2.763, 18.965], [-3.199, 0.006, 18.965], [-4.786, 2.76, 18.965], [-4.788, -0.918, 20.317], [-1.601, 4.602, 20.317], [-3.194, 1.842, 20.271]]}}], "notes_on_the_results": {"notes": ["the search could add or remove atoms at the chemical potentials given, as if from a reservoir, and the interface energy includes what that gained; had the two crystals been their only source, with pure elements left over, the same cells would give 0.42 J/m², or less if those elements reacted in turn"]}, "run_times": ["structure search with the learned potential PET-MAD, 2 runs (82 to 192 atoms): 442 to 897 s each on 16 vCPUs (AMD EPYC).", "r²SCAN relaxation in our DFT code (82 atoms): 129 s on 16 vCPUs (AMD EPYC).", "r²SCAN single point in our DFT code (82 atoms): 520 s on 16 vCPUs (Intel Xeon)."]}